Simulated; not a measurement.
{"formula": "BaSn(BO3)2", "space_group": "R-3", "property": "Bader charges", "method": {"name": "r²SCAN, with Bader's analysis of the density", "program": "our DFT code", "known_error": "In our tests on over 100 crystals, our DFT code's and VASP's mean charges of an element differed by 0.01 e in the median, and by about 0.3 e at most, in perchlorates, where our DFT code's match a calculation with all the electrons."}, "notes": ["A Bader charge is not an oxidation state: in a salt it's usually smaller, and in an alloy it also counts how the atoms share the space.", "Our own script averages the atoms' charges, and gives any maximum of the density on a bond between two like atoms of a non-metal or metalloid to those atoms.", "The values leave out spin–orbit coupling.", "The remaining notes are on the crystal's structure and ground state.", "The gap in r²SCAN is typically 20 to 30% too narrow, by our tests."], "structure": {"cell": {"a": 5.039, "c": 17.624}, "sites": [["Ba", "3a", 0, 0, 0], ["Sn", "3b", 0, 0, 0.5], ["B", "6c", 0, 0, 0.2315], ["O", "18f", 0.0335, 0.4337, 0.9021]], "relaxed_in": "r²SCAN", "starting_structure": "a calculated one, made by putting other elements into a structure from the Materials Project or the Crystallography Open Database and relaxing it with the learned potential PET-OMat"}, "values": {"mean_charges_e": {"Ba": 1.69, "Sn": 2.69, "B": 2.42, "O": -1.53}, "mean_basin_volumes_Å3": {"Ba": 24.4, "Sn": 9.6, "B": 1.7, "O": 15.3}}, "ground_state": {"method": "r²SCAN", "program": "our DFT code", "energy_above_hull_meV_per_atom": 0, "magnetic_order": "none"}, "run_times": {"this_property": ["Our DFT code, r²SCAN single point with Bader charges (10 atoms, 320 k-points): 14 s on 4 vCPUs (Intel Xeon)."]}}